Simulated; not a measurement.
{"formula": "BaMn2(PO4)2", "space_group": "C2", "property": "refractive index and optical absorption", "method": {"name": "r²SCAN+U by independent particles, moved to HSE06's gap, without excitons, local fields, phonons or spin–orbit coupling", "program": "dft", "known_error": "We have no test on magnets, and in our tests on 54 other crystals with direct gaps over 1.2 eV, it missed the refractive index measured below the gap by 3% on average."}, "notes": ["In a magnet one shift for all transitions is crude, and those within an ion's own shell, which colour many such crystals, are missing.", "The onsets share the error of HSE06's gap. We have no test on such salts of divalent manganese, and in our tests on ten ionic halides without moments, to which it gave 4 to 6 eV, HSE06 was 1.1 to 2.6 eV narrower than the measured band gap.", "The remaining notes are on the crystal's structure and ground state.", "In our tests on oxides of divalent Mn or Ni, the gap in r²SCAN with a U was mostly too narrow, by up to 1.8 eV.", "r²SCAN+U can choose the wrong magnetic order, or give one to a crystal that really has none."], "caution": "The crystal's structure or ground state is in some doubt; see the notes after the results.", "structure": {"cell": {"a": 9.191, "b": 5.163, "c": 25.044, "beta": 90.12}, "sites": [["Ba", "2a", 0, 0, 0], ["Ba", "4c", -0.0097, 0.9151, 0.666], ["Mn", "4c", 0.1214, 0.4799, 0.1136], ["Mn", "4c", 0.2041, 0.389, 0.4468], ["Mn", "4c", 0.1838, 0.3773, 0.7778], ["P", "4c", 0.1523, 0.4351, 0.2477], ["P", "4c", 0.1365, 0.4436, 0.5797], ["P", "4c", 0.1788, 0.4538, 0.9114], ["O", "4c", 0.0218, 0.5172, 0.4067], ["O", "4c", 0.004, 0.5025, 0.7347], ["O", "4c", 0.051, 0.553, 0.9455], ["O", "4c", 0.1146, 0.4451, 0.8543], ["O", "4c", 0.1677, 0.14, 0.2504], ["O", "4c", 0.1501, 0.1488, 0.5849], ["O", "4c", 0.1842, 0.124, 0.0847], ["O", "4c", 0.1786, 0.5385, 0.523], ["O", "4c", 0.1854, 0.5416, 0.1911], ["O", "4c", 0.222, 0.1809, 0.9311], ["O", "4c", 0.2599, 0.5825, 0.2841], ["O", "4c", 0.2613, 0.0965, 0.3828]], "relaxed_in": "r²SCAN+U (U = 1.7 eV on Mn)", "starting_structure": "a calculated one from the Open Quantum Materials Database"}, "values": {"refractive_index_at_long_wavelengths": 1.62, "electronic_permittivity": 2.63, "refractive_index_at_589_nm": 1.64, "birefringence_at_long_wavelengths": 0.007, "birefringence_at_589_nm": 0.007, "abbe_number": 61, "onset_of_direct_absorption_at_1_per_μm_eV": 5.94, "onset_above_band_gap_eV": 1.35, "onset_of_direct_absorption_at_10_per_μm_eV": 7.41, "direct_absorption_at_589_nm_per_μm": 0, "efficiency_of_an_ideal_solar_cell_0.5_μm_thick_by_direct_absorption_percent": 0.0}, "ground_state": {"method": "r²SCAN+U", "program": "dft", "energy_above_hull_meV_per_atom": 8, "magnetic_order": "ferrimagnetic"}, "notes_on_the_results": {"notes": ["Every transition is moved up by 1.05 eV, which makes the least direct gap 4.61 eV, as in HSE06. That is also its band gap, to within 0.02 eV.", "The transition across r²SCAN+U's least direct gap, at Γ, is weak: its Kane energy 2|p|²/m is 0.02 eV, as a mean over polarisations. That is summed over the 2 transitions within about 0.03 eV of the lowest. No transition at that point up to 3.0 eV higher has a mean Kane energy of 1 eV.", "Direct absorption that is under 1 per μm, but can still matter in a thick piece, begins at the least direct gap of 4.61 eV.", "The polarisations' onsets lie close together: their spread, from where one reaches 1 per μm to where all do, is 0.05 eV.", "The remaining notes are on the crystal's structure and ground state.", "The crystal lies 8 meV per atom above another structure of this formula, one from our own calculations in space group R-3.", "Its opposed Mn moments are equal, as in an antiferromagnet, and it counts as ferrimagnetic only because no symmetry relates their sites.", "In rougher runs, whose k-points may differ, another magnetic order lies only 2.6 meV per Mn above the one that is given, and has a gap in r²SCAN+U that is about 0.3 eV narrower."]}, "run_times": {"this_property": ["HSE06 single point with band energies (39 atoms, 12 k-points, bands at 4 k-points, spin-polarised): 84 s on 32 vCPUs (AMD EPYC).", "r²SCAN+U single point with independent-particle optics (39 atoms, 80 k-points, 40-point k-mesh for the optics, 315 bands, k·p interpolation between the k-points, spin-polarised): 6.0 min on 16 vCPUs (AMD EPYC).", "r²SCAN+U single point with independent-particle optics (39 atoms, 80 k-points, 1 k-point for the optics, 115 empty bands, spin-polarised): 6.2 min on 16 vCPUs (AMD EPYC).", "Together these used 4.0 vCPU-hours."]}}